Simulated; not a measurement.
{"formula": "Y10Sn4C3", "space_group": "I4/mmm", "property": "plasma frequency and Fermi velocity", "method": {"name": "r²SCAN", "program": "The DFT code and BoltzTraP2 26.3.1", "known_error": "In our tests on 28 metals, its plasma frequencies missed the measured ones by 13% in the median and were mostly too high, most of all in the magnets Fe and FeSn, at 1.7 and 2.6 times the measured."}, "notes": ["BoltzTraP2 interpolated the bands from 354 irreducible k-points. The sums over the Fermi surface are at 300 K, without spin–orbit coupling. The plasma frequency is Drude's, unscreened. All electrons are taken to have one mean free path λ, which isn't calculated. Correlations that make electrons heavier are left out."], "values": {"plasma_frequency_eV": 1.95, "rms_fermi_velocity_1e5_m_per_s": 3.06, "resistivity_times_mean_free_path_1e-16_ohm_m2": 41.4, "lowest_plasma_frequency_eV": 1.11, "highest_plasma_frequency_eV": 2.25, "resistivity_times_mean_free_path_along_best_axis_1e-16_ohm_m2": 31.0, "resistivity_times_mean_free_path_along_worst_axis_1e-16_ohm_m2": 127}, "structure": {"cell": {"a": 4.858, "c": 35.298}, "sites": [["Y", "4c", 0, 0.5, 0], ["Y", "4e", 0, 0, 0.0694], ["Y", "4e", 0, 0, 0.2102], ["Y", "8g", 0, 0.5, 0.1385], ["Sn", "4e", 0, 0, 0.2999], ["Sn", "4e", 0, 0, 0.4313], ["C", "2a", 0, 0, 0], ["C", "4e", 0, 0, 0.1398]], "relaxed_in": "r²SCAN", "starting_structure": "a calculated one from the Alexandria database"}, "ground_state": {"method": "r²SCAN", "program": "dft", "energy_above_hull_meV_per_atom": 0, "magnetic_order": "none"}, "notes_on_the_results": {"notes": ["The plasma frequency is 2.25 eV in the ab plane and 1.11 along c, with a root mean square of 1.95. On their own k-mesh, these sums have 0.38 states per eV and atom at the Fermi level.", "The resistivity times λ is 31.0 × 10⁻¹⁶ Ω m² in the ab plane and 127 along c, with a harmonic mean of 41.4."]}, "run_times": {"this_property": ["r²SCAN single point with band energies, 7 runs (17 atoms, 128 k-points): from 11 s (bands at 30 k-points) to 65 s (bands at 320 k-points) on 16 vCPUs (AMD EPYC), summing to 4.3 min.", "BoltzTraP2, band interpolation and Boltzmann transport, 4 runs (17 atoms, 10 bands): from 2 s (30 irreducible k-points) to 3 s (354 irreducible k-points) on 4 vCPUs (AMD EPYC), summing to 10 s.", "Together these used 70 vCPU-minutes."]}}